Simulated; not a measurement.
{"formula": "LiCr2TiO6", "space_group": "P1", "property": "effective masses", "method": {"name": "r²SCAN+U without spin–orbit coupling or phonons, as the bare bands' conductivity masses, averaged over each edge's carriers at 300 K", "program": "The DFT code and BoltzTraP2 26.3.1"}, "notes": ["A carrier's mass is the harmonic mean over directions.", "The distance to the next band is the least at one k-point, among the states within 0.1 eV of the edge.", "A density-of-states mass is that of one band with both spins which would hold as many carriers.", "The moments are held in their order, which a real crystal may have lost at 300 K. Another order, even of nearly the same energy, can halve or double a heavy mass.", "These masses can depend strongly on the U, and with the same U two codes differed by a quarter in one of our tests. Real carriers in such a crystal may hop as small polarons, which are left out.", "Coordinates of k are in the reciprocal axes of the conventional cell.", "The remaining notes are on the crystal's structure and ground state.", "In our tests on oxides, the gap in r²SCAN with a U missed measured ones by 0.5 eV on average, and was about as often too wide as too narrow.", "r²SCAN+U can choose the wrong magnetic order, or give one to a crystal that really has none."], "caution": "Some of these results are doubtful; see the notes after them.", "structure": {"cell": {"a": 4.934, "b": 4.95, "c": 5.304, "alpha": 91.1, "beta": 116.58, "gamma": 119.17}, "sites": [["Li", "1a", 0, 0, 0], ["Cr", "1a", 0.5739, 0.7922, 0.3636], ["Cr", "1a", 0.582, 0.2943, 0.8733], ["Ti", "1a", 0.9925, 0.4886, 0.4841], ["O", "1a", 0.079, 0.1912, 0.6472], ["O", "1a", 0.0804, 0.4143, 0.1627], ["O", "1a", 0.4506, 0.8826, 0.6452], ["O", "1a", 0.4921, 0.0674, 0.1695], ["O", "1a", 0.7373, 0.6681, 0.1654], ["O", "1a", 0.7502, 0.5611, 0.6433]], "relaxed_in": "r²SCAN+U (U = 1 eV on Cr and 1.4 eV on Ti)", "starting_structure": "a calculated one from the Alexandria database"}, "values": {"electron_mass_mₑ": 8.4, "electron_masses_by_direction_mₑ": {"at 12° from [011]": 5.3, "at 18° from [01−1]": 9.4, "at 12° from the normal to the bc plane": 16}, "electron_density_of_states_mass_mₑ": 6.8, "effective_density_of_conduction_states_at_300_K_per_cm3": 4.5e+20, "conduction_bottom_at": "zone-boundary point k = (0.5, −0.5, 0)", "distance_to_the_next_conduction_band_of_its_spin_eV": 1.8, "distance_to_the_conduction_bottom_of_the_other_spin_eV": 1.69, "hole_mass_mₑ": 3.2, "hole_masses_by_direction_mₑ": {"at 23° from c": 1.9, "at 22° from the normal to the ac plane": 3.4, "at 21° from a": 8.8}, "hole_density_of_states_mass_mₑ": 2.5, "effective_density_of_valence_states_at_300_K_per_cm3": 9.7e+19, "valence_top_at": "zone-boundary point k = (0, 0.5, −0.5)", "distance_to_the_next_valence_band_of_its_spin_eV": 0.18, "distance_to_the_valence_top_of_the_other_spin_eV": 1.34}, "ground_state": {"method": "r²SCAN+U", "program": "dft", "energy_above_hull_meV_per_atom": 68, "magnetic_order": "ferromagnetic", "kind_of_order_is_decided_in_this_method": false}, "notes_on_the_results": {"notes": ["The gap of these bands, 0.46 eV, is well under HSE06's, 1.89, but HSE06 can overstate the gaps of such compounds, so either may be the nearer.", "The real crystal may be a metal, without these band edges.", "The remaining notes are on the crystal's structure and ground state.", "The magnetic order is undecided, since the lowest states are too close to rank with confidence.", "The gap depends on the order: in r²SCAN+U and on the same k-points, another state, with opposed spins and no net moment, has a gap that is 0.34 eV wider."], "on_the_method": {"known_error": "We have no test on magnets or on bands as narrow as its electrons' and holes', whose masses depend strongly on the functional and the U, and whose real carriers often hop as small polarons."}}, "run_times": {"this_property": ["r²SCAN+U single point with band energies, 5 runs (10 atoms, 448 k-points, spin-polarised): from 13 s (bands at 301 k-points) to 1.9 min (bands at 320 k-points) on 16 vCPUs, summing to 3.3 min.", "BoltzTraP2, band interpolation and Boltzmann transport (10 atoms, 4 bands, 594 irreducible k-points): 21 s on 4 vCPUs (AMD EPYC).", "Together these used 54 vCPU-minutes."]}}